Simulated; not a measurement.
{"formula": "ZnMn2O4", "space_group": "I4_1/amd", "property": "relaxed structure and ground state", "method": {"name": "PBE+D3", "program": "dft", "in_general": "The crystal is relaxed with density functional theory in a plane-wave PAW code, using PBE+D3, with spin. That is PBE, a GGA functional, with the D3(BJ) correction for dispersion forces. DFT starts from a learned potential's guess (PET-MAD or PET-OMat) where that lies near the starting structure, and from the starting structure too where the guess goes far. A few collinear magnetic orders are tried wherever a moment survives, and the relaxation keeps the starting symmetry unless such an order lowers it. All this is at 0 K, for perfectly ordered crystals, without zero-point energy, spin–orbit coupling or a Hubbard U."}, "structure": {"origin_choice": 2, "cell": {"a": 5.709, "c": 9.338}, "sites": [["Zn", "4a", 0, 0.75, 0.125], ["Mn", "8d", 0, 0, 0.5], ["O", "16h", 0, 0.0246, 0.2545]], "relaxed_in": "PBE+D3", "starting_structure": "a measured one from the Crystallography Open Database", "before_relaxation": {"space_group": "I4_1/amd", "origin_choice": 2, "cell": {"a": 5.722, "c": 9.236}, "sites": [["Zn", "4a", 0, 0.75, 0.125], ["Mn", "8d", 0, 0, 0.5], ["O", "16h", 0, 0.023, 0.261]]}}, "values": {"volume_Å3_per_atom": 10.87, "density_g_per_cm3": 5.22, "formation_energy_eV_per_atom": -1.639, "band_gap_eV": 0.85, "least_direct_gap_eV": 0.96, "magnetic_order": "antiferromagnetic", "net_spin_moment_μB_per_formula_unit": 0.0, "largest_atomic_spin_moment_μB": 3.08}, "measured": ["Measured at an unlisted temperature: a = 5.722 Å and c = 9.236 Å (Annales de Chimie, page 301, 1972; COD 9012842). The relaxed volume is 0.7% larger. In the measured cell, the relaxed fractional coordinates put every atom within 0.07 Å of its measured place."], "notes_on_the_results": {"notes": ["Relaxed ZnMn₂O₄: space group I4_1/amd, 14 atoms in the primitive cell, 10.87 Å³ per atom, 5.22 g/cm³", "Neighbours: Zn has 4 O at 1.98 Å [ZnO₄ tetrahedron, angles 105 to 112°]. Mn has 6 O (4 at 1.92 and 2 at 2.30 Å) [MnO₆ octahedron, uneven bonds, angles 84 to 96°]. O has 3 Mn (2 at 1.92 and 1 at 2.30 Å) and 1 Zn at 1.98 Å. The shortest Mn–Mn distance is 2.85 Å, Zn–Mn 3.40 Å and Zn–Zn 3.69 Å.", "Formation energy: −1.639 eV per atom, from hcp Zn (space group P6_3/mmc), antiferromagnetic γ-Mn (space group I4/mmm, not its usual form) and O₂ molecules.", "Magnetism: antiferromagnetic, with no net moment. Spins are opposed in all of the Mn–Mn pairs at 2.85 Å and in half at 3.09 Å. The spins form alternating (110) layers, 2.0 Å apart. The moments within atomic spheres, whose radii are about 0.4 of each atom's shortest bond and so grow with it, are Mn ±3.08, O ±0.04 μB.", "This is the lowest state found from eight collinear starts. On the structure relaxed from parallel spins, rougher runs with fewer k-points give the states these energies in meV per Mn, by the share of Mn–Mn pairs that are opposed: this order (all at 2.86 Å, half at 3.10 Å and all at 5.50 Å), −112; all at 2.86 Å, half at 3.10 Å and none at 5.50 Å, −109; half at 2.86 Å, 3/4 at 3.10 Å and half at 5.50 Å, −86; half at 2.86 Å, half at 3.10 Å and half at 5.50 Å, −70; parallel, 0. With each relaxed and with the full k-points, this state lies 116 meV per Mn below parallel spins. The list leaves out further states, from −61 up.", "This order strains the crystal by up to 0.7%, which is averaged out in the structure above.", "Band gap (PBE+D3): 0.85 eV, indirect, from the zone-boundary point k = (0.5, 0.5, 0) to a point near k = (0.5, 0.5, 0.49). The least direct gap is 0.96 eV, at a point near k = (0.5, 0.47, 0.29). Here k is in the reciprocal axes of the conventional cell."]}, "run_times": {"this_calculation": ["PBE+D3 single point, 13 runs (spin-polarised): from 8 s (14 atoms, 75 k-points, light settings) to 27 s (28 atoms, 54 k-points, light settings) on 4 vCPUs (Intel Xeon), summing to 3.1 min.", "PBE+D3 single point (14 atoms, 245 k-points, spin-polarised): 7 s on 16 vCPUs (AMD EPYC).", "PBE+D3 relaxation (14 atoms, 5×5×5 k-mesh, spin-polarised, 6 steps): 20 s on 4 vCPUs (Intel Xeon).", "PBE+D3 relaxation (14 atoms, 5×5×5 k-mesh, spin-polarised, 6 steps): 8 s on 16 vCPUs (Intel Xeon).", "PBE+D3 single point with band energies, 3 runs (14 atoms, 245 k-points, spin-polarised): from 6 s (bands at 10 k-points) to 23 s (bands at 245 k-points) on 16 vCPUs (AMD EPYC), summing to 37 s.", "s-dftd3, D3 dispersion energies at several volumes (14 atoms): 2 s on 4 vCPUs (AMD EPYC).", "Together these used 28 vCPU-minutes."]}}